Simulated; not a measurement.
{"step": "CH2CH* → CH2C* + H*", "face": "β-Mo₂N(001)", "about": "Part of a network of reactions for the thermal atomic layer deposition of Mo2N on itself. The slab was cut from the crystal at rev-vdW-DF2's lattice (a = 4.244, c = 7.987 Å), and is 10.3 Å thick, with its lowest 67% of atoms held and Mo and N outermost. In rev-vdW-DF2 it had the lowest surface energy of 12 endings with the film's own formula, of 8 low-index faces that aren't polar, each in its smallest cell. In rev-vdW-DF2's tests of this slab with Cl, CO and an adatom, a finer k-mesh than the energies' moved an energy of adsorption by up to 0.03 eV (1.3%), a wider cell (where the site was the same) by 0.01 eV (0.4%), and more held layers by 0.01 eV (0.6%), where the percentages are of those energies' mean size. In rev-vdW-DF2 3.5% of the bulk crystal's phonon modes are imaginary, down to 125i cm⁻¹, so it may distort, though this slab didn't. By that functional's static energies this ending would take up more N wherever the film is stable, so a lone fragment here binds to a face that would probably be partly covered. Vibrations are taken on a rigid slab, so by the reduced mass the stretch of a bond to one of its N, other than H's, can be a quarter or more too low. The film is taken to be this form of the crystal, though it may grow in another, or be amorphous.", "method": "Plane-wave PAW DFT in our DFT code. rev-vdW-DF2 made the structures and vibrations, from starts that learned potentials proposed, and r²SCAN+rVV10, optB88-vdW and RPBE are single points on those structures. optB88-vdW is close kin to rev-vdW-DF2, so their agreement shows little, and RPBE has no dispersion, so it binds large fragments too weakly. A star marks what is adsorbed. Each fragment is alone in its cell on a clean face, where a film that grows is crowded and rough. Energies are electronic, with no zero-point energy unless they say so. The slab is Mo72N36, with its lowest 72 atoms held, in a cell of 1.08 nm² by 25 Å, with a dipole correction. Its k-mesh is 2×2 shifted for structures and 3×3 shifted for energies, which are extrapolated from a Gaussian smearing of 0.2 eV. Each energy had a search for lower electronic states. rev-vdW-DF2's also tested for a magnet, and the other methods have spin only where it found one. Wavenumbers are with the slab held still, so by the reduced mass the stretch of a bond to one of its atoms is too low, by up to about half where that atom is much the lighter. Reactants and products are each at their lowest found, and apart, from runs that aren't among those timed here. Atoms count as bonded within 1.22 times the sum of their covalent radii plus 0.1 Å, and hollows of different stacking aren't told apart.", "search": "The learned potential PET-MAD began 18 scans and 40 guesses with the bonds half made, and refined the lowest, which it also tried at 24 other places. Another learned potential climbed from 32 copies of the lowest tops. DFT tried 2 of the lowest paths, and a lower one may exist. Moves between sites and conformers are taken to be faster than the step. One calculator jumped between all these structures, which is the likely cause of any warning on its trajectory's energy.", "known_errors": ["Against 15 barriers of small molecules on Ru, Rh, Ir and NiAl, derived from measurements (three are those of functionals that match molecular beams, one of them RPBE), the mean absolute error was 0.41 eV (46% of the mean size) in rev-vdW-DF2, 0.50 (55%) in r²SCAN+rVV10, 0.35 (39%) in optB88-vdW and 0.16 (18%) in RPBE. On average rev-vdW-DF2 put the 7 from the gas 0.56 eV (77%) too low, the 5 splittings on the surface 0.29 eV (31%) too low and the 3 recombinations 0.28 eV (22%) too high. In rev-vdW-DF2, 29 differences between them of over 0.2 eV (0.87 on average) were 58% off, and 86% had the right sign. So rev-vdW-DF2 missed our pass mark (0.2 eV and 25%, with differences under 50% off and 85% right in sign). RPBE met it. Trends between faces are barely tested. No measured case had a halogen, a precursor or a large ligand, or was on Mo or a silicide.", "A random 162 steps were searched again on PET-MAD alone, about three times as hard and from another seed. In rev-vdW-DF2 its top was over 0.1 eV lower (about 14% of a typical barrier) in 24, and that much higher in 11. Only 10 of the lower ones were converged saddles that lead to the products, and those were at most 0.5 eV lower.", "As a test of the program alone, VASP made r²SCAN+rVV10 single points on the same structures for 1099 steps of smaller fragments without spin. Its barriers differed from our DFT code's by a mean 0.004 eV (0.6% of their mean size), and by at most 0.03."], "outcome": "The top is a saddle that was converged on DFT's forces, with a negative curvature along its mode. DFT relaxations from its two sides gave the structures before and after it. Those could stop at 0.05 eV/Å, so either may be a shelf and no true minimum.", "top_above_the_reactants_eV": {"rev-vdW-DF2": 0.1, "r²SCAN+rVV10": 0.08, "optB88-vdW": 0.13, "RPBE": -0.01, "range": "0.14 eV, of values near zero (0.05 eV without RPBE)"}, "reaction_energy_eV": {"rev-vdW-DF2": -0.58, "r²SCAN+rVV10": -0.56, "optB88-vdW": -0.52, "RPBE": -0.62, "range": "0.10 eV, 18% of their mean size (0.06 eV without RPBE)", "signs": "agree"}, "rates": {"about": "By transition-state theory, at kT/h over the highest in free energy of the top and the two sides, with no tunnelling, diffusion or count of equivalent paths. Where two fragments meet, a constant is per site, and is to be multiplied by both coverages. The adsorbate's atoms vibrate harmonically on a rigid slab, with imaginary modes and those under 50 cm⁻¹ raised to that, which understates the entropy of what is loosely bound.", "°C": [200, 300, 400], "forward": {"rev-vdW-DF2_zero_point_change_to_the_top_eV": -0.05, "rev-vdW-DF2_prefactor_over_the_top_at_300_°C_per_s": "4.9e+12", "log10_rate_constant_per_s": {"rev-vdW-DF2": [12.1, 12.2, 12.3], "r²SCAN+rVV10": [12.3, 12.4, 12.4], "optB88-vdW": [11.8, 12.0, 12.1], "RPBE": [13.0, 13.1, 13.1], "range": [1.2, 1.1, 1.0], "range_without_RPBE": [0.5, 0.4, 0.3]}}, "backward": {"rev-vdW-DF2_zero_point_change_to_the_top_eV": 0.03, "rev-vdW-DF2_prefactor_over_the_top_at_300_°C_per_s": "6.4e+12", "log10_rate_constant_per_s": {"rev-vdW-DF2": [5.2, 6.6, 7.5], "r²SCAN+rVV10": [5.6, 6.9, 7.8], "optB88-vdW": [5.6, 6.8, 7.7], "RPBE": [5.7, 7.0, 8.0], "range": [0.5, 0.4, 0.5], "range_without_RPBE": [0.4, 0.3, 0.3]}}}, "in_rev-vdW-DF2": {"apart": {"CH2CH*": "C to 2 Mo (×2); H to 1 Mo", "CH2C*": "C to 4 Mo; C to 1 Mo", "H*": "H to 4 Mo"}, "along_the_path": {"before": {"eV_against_the_top_on_the_structures_mesh": 0.0, "parting_C1–H2_Å": 1.26, "bonded": "C to 4 Mo; H to 1 Mo; C to 1 Mo"}, "top": {"eV_against_the_top_on_the_structures_mesh": 0.0, "parting_C1–H2_Å": 1.36, "bonded": "C to 4 Mo; H to 1 Mo; C to 1 Mo"}, "after": {"eV_against_the_top_on_the_structures_mesh": -0.54, "parting_C1–H2_Å": 2.6, "bonded": "C to 4 Mo; H to 1 Mo; C to 1 Mo"}}, "at_the_top": {"bonds_to_the_slab_Å": {"C1–Mo(s)": [2.21, 2.28, 2.29, 2.35], "H2–Mo(s)": [1.85], "C3–Mo(s)": [2.26]}, "own_bonds_Å": {"C1–H2": 1.36, "C1–C3": 1.47, "C3–H4": 1.1, "C3–H5": 1.1}, "bader_charge_e": -1.03, "bader_charges_e": {"C1": -0.74, "H2": -0.09, "C3": -0.21, "H4": 0.0, "H5": 0.0}, "work_function_eV": {"clean": 4.15, "with_it": 4.17}, "d_band_centre_of_the_bonded_atoms_when_clean_eV": -0.3, "largest_move_of_a_slab_atom_Å": 0.18, "wavenumbers_cm-1": "340i 209 285 326 397 594 645 718 878 1003 1099 1416 1596 2933 2992", "structure_Å": "C1 0.00 0.00 0.87; H2 -0.86 -0.85 1.47; C3 0.80 0.79 1.80; H4 1.58 0.28 2.39; H5 0.30 1.58 2.39; Mo(s) -1.36 -1.35 -0.24; Mo(s) 1.47 1.46 -0.25; Mo(s) -1.36 1.44 -0.27; Mo(s) 1.43 -1.37 -0.27"}}, "run_times": ["a search for a fragment's poses with the learned potential PET-MAD (113 atoms): 246 s on 16 vCPUs (AMD EPYC).", "a search for a step's saddles with the learned potential PET-MAD (113 atoms): 869 s on 16 vCPUs (AMD EPYC).", "rev-vdW-DF2 search for a saddle and its ends in our DFT code, with the learned potential PET-MAD choosing the steps (113 atoms): 893 s on 16 vCPUs (AMD EPYC).", "rev-vdW-DF2 relaxation of a slab in our DFT code (108 atoms): 56 s on 16 vCPUs (AMD EPYC).", "rev-vdW-DF2 single point on a slab in our DFT code, with a search for lower electronic states, 3 runs (108 to 113 atoms): 35 to 621 s each on 16 vCPUs (AMD EPYC, Intel Xeon).", "r²SCAN+rVV10 single point on a slab in our DFT code, with a search for lower electronic states, 2 runs (108 to 113 atoms): 332 to 511 s each on 16 vCPUs (Intel Xeon).", "optB88-vdW single point on a slab in our DFT code, with a search for lower electronic states, 2 runs (108 to 113 atoms): 92 to 247 s each on 16 vCPUs (AMD EPYC, Intel Xeon).", "RPBE single point on a slab in our DFT code, with a search for lower electronic states, 2 runs (108 to 113 atoms): 179 to 180 s each on 16 vCPUs (Intel Xeon).", "searches for saddles and their ends with a learned potential, and not DFT (113 atoms): 14 s on one shared H100.", "rev-vdW-DF2 force constants of an adsorbate by finite differences in our DFT code (113 atoms): 689 s on 16 vCPUs (AMD EPYC)."]}